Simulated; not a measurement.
{"formula": "MnIn2SnO6", "space_group": "R3", "property": "magnetic ground state among collinear orders", "method": {"name": "r²SCAN+U (U = 1.7 eV on Mn)", "program": "dft", "known_error": "On oxides and halides with a U in our tests, it told rightly whether a magnet has a net moment or is an antiferromagnet in 158 of 184, missed measured ordered moments by 0.3 μB on average, and gave an order to 10 of 11 that really have none. Its competing phases and elements may have used one too. Put on one zero, their energies agreed within 0.13 meV per atom in nine of ten, but about one magnetic run in fifty ended in another state."}, "notes": ["The moments are spins alone, and a site's is that within a sphere whose radius is about 0.4 of its atom's shortest bond.", "The values with spin–orbit coupling rest on a further run, with no atom moved and the spins started along c. All the others leave it out.", "In our tests on oxides of divalent Mn or Ni, the gap in r²SCAN with a U was mostly too narrow, by up to 1.8 eV."], "caution": "Some of these results are doubtful; see the notes after them.", "structure": {"cell": {"a": 5.446, "c": 14.479}, "sites": [["Mn", "3a", 0, 0, 0], ["In", "3a", 0, 0, 0.2171], ["In", "3a", 0, 0, 0.7208], ["Sn", "3a", 0, 0, 0.5107], ["O", "9b", 0.0007, 0.7104, 0.6086], ["O", "9b", 0.0175, 0.3163, 0.1126]], "relaxed_in": "r²SCAN+U (U = 1.7 eV on Mn)", "starting_structure": "a calculated one from the Alexandria database"}, "values": {"magnetic_order": "antiferromagnetic", "kind_of_order_is_decided_in_this_method": true, "net_moment_μB_per_formula_unit": 0.0, "site_moments_μB": {"Mn": [4.2, -4.2]}, "with_spin_orbit": {"sizes_of_spin_moments_μB": {"Mn": 4.2}}, "without_it_on_the_same_k_points": {"sizes_of_spin_moments_μB": {"Mn": 4.2}}, "list_of_orders": [{"order": "the ground state's order (spins opposed in 2/3 of the Mn–Mn pairs at 5.45 Å and 2/3 at 5.76 Å)", "energy_meV_per_magnetic_atom": -1.7}, {"order": "spins opposed in none of the Mn–Mn pairs at 5.45 Å and all at 5.76 Å", "energy_meV_per_magnetic_atom": -1.4}, {"order": "spins opposed in 2/3 of the Mn–Mn pairs at 5.45 Å and 1/3 at 5.76 Å", "energy_meV_per_magnetic_atom": -1.1}, {"order": "parallel spins", "energy_meV_per_magnetic_atom": 0}]}, "ground_state": {"method": "r²SCAN+U", "program": "dft", "energy_above_hull_meV_per_atom": 17}, "notes_on_the_results": {"notes": ["By their coarse meshes of k-points, the list's energies can be several meV off.", "Spins are opposed in 2/3 of the Mn–Mn pairs at 5.45 Å and in 2/3 at 5.76 Å. The spins form alternating (012) layers, 4.0 Å apart.", "This is the lowest state found from four collinear starts. The list's distances and energies, per Mn, are from rougher runs with fewer k-points, on the structure relaxed from parallel spins. With the full k-points, and relaxed only where that promised a gain, this state lies 1.6 meV per Mn below parallel spins. Relaxing this order promised next to no gain, so its structure is the one to which the parallel start relaxed."]}}